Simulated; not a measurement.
{"formula": "PrFeGe2O7", "space_group": "P2_1/c", "property": "effective masses", "method": {"name": "r²SCAN+U without spin–orbit coupling or phonons, as the bare bands' conductivity masses, averaged over each edge's carriers at 300 K", "program": "Our DFT code and BoltzTraP2 26.3.1"}, "notes": ["A carrier's mass is the harmonic mean over directions.", "The distance to the next band is the least at one k-point, among the states within 0.1 eV of the edge.", "The masses are averaged over magnetic domains.", "Real 4f levels, which are left out, can lie within the gap, and then take the place of a band edge.", "The moments are held in their order, which a real crystal may have lost at 300 K. Another order, even of nearly the same energy, can halve or double a heavy mass.", "Values are capped at 50 mₑ. A heavier mass is only rough, and the interpolation's noise can make it far too light.", "These masses can depend strongly on the U, and with the same U two codes differed by a quarter in one of our tests. Real carriers in such a crystal may hop as small polarons, which are left out.", "The remaining notes are on the crystal's structure and ground state.", "Pr is calculated as trivalent, with its 4f electrons held in the core, so their moment and levels are left out. Its PAW file is pslibrary's, regenerated with an added f projector that was set by agreement with VASP.", "Pr's filled 4f level can really lie above the anions' bands, and narrow the gap greatly.", "In our tests on oxides, the gap in r²SCAN with a U missed measured ones by 0.5 eV on average, and was about as often too wide as too narrow.", "r²SCAN+U can choose the wrong magnetic order, or give one to a crystal that really has none."], "caution": "Some of these results are doubtful; see the notes after them.", "values": {"electron_mass_mₑ": "over 50", "electron_masses_by_direction_mₑ": {"along b": "over 50", "at 5° from a": "over 50", "at 5° from the normal to the ab plane": "over 50"}, "electron_density_of_states_mass_mₑ": 24, "effective_density_of_conduction_states_at_300_K_per_cm3": 3e+21, "distance_to_the_next_conduction_band_of_its_spin_eV": 0.0, "hole_mass_mₑ": 18, "hole_masses_by_direction_mₑ": {"along b": 12, "at 6° from c": 20, "at 6° from the normal to the bc plane": 35}, "hole_density_of_states_mass_mₑ": 14, "effective_density_of_valence_states_at_300_K_per_cm3": 1.3e+21, "distance_to_the_next_valence_band_of_its_spin_eV": 0.0}, "structure": {"cell": {"a": 7.285, "b": 6.654, "c": 13.047, "beta": 117.31}, "sites": [["Pr", "4e", 0.237, 0.1471, 0.4764], ["Fe", "4e", 0.2124, 0.103, 0.7323], ["Ge", "4e", 0.2157, 0.6574, 0.4603], ["Ge", "4e", 0.2959, 0.5898, 0.72], ["O", "4e", 0.0091, 0.668, 0.9228], ["O", "4e", 0.1532, 0.6872, 0.1858], ["O", "4e", 0.2071, 0.0455, 0.8741], ["O", "4e", 0.2172, 0.1064, 0.2795], ["O", "4e", 0.2519, 0.5033, 0.5795], ["O", "4e", 0.4099, 0.6761, 0.9843], ["O", "4e", 0.4369, 0.1263, 0.6963]], "relaxed_in": "r²SCAN+U (U = 2.5 eV on Fe)", "starting_structure": "a calculated one from the Materials Project"}, "ground_state": {"method": "r²SCAN+U", "program": "our DFT code", "energy_above_hull_meV_per_atom": 0, "magnetic_order_without_4f_moments": "antiferromagnetic"}, "notes_on_the_results": {"notes": ["Electrons: 120 mₑ along b, 170 at 5° from a and 700 at 5° from the normal to the ab plane, with a harmonic mean of 190. Their density-of-states mass, with all bands and valleys, is 24.0 mₑ. At the edge's own wavevector, the next band of its spin lies 0.01 eV higher. Among the states within 0.1 eV of the edge, that vertical distance falls to zero.", "The magnetic cell is twice as large as the crystal's primitive cell. That folds the bands, so the next band can be the same one, brought from another wavevector."], "on_the_method": {"known_error": "We have no test on magnets or on bands as narrow as its electrons' and holes', whose masses depend strongly on the functional and the U, and whose real carriers often hop as small polarons."}}, "run_times": {"this_property": ["Our DFT code, r²SCAN+U single point with band energies, 11 runs (88 atoms, 36 k-points, spin-polarised): from 2.0 min (bands at 1 k-point) to 8.4 min (bands at 108 k-points) on 16 vCPUs (AMD EPYC), summing to 67 min.", "BoltzTraP2, band interpolation and Boltzmann transport (88 atoms, 54 bands, 298 irreducible k-points): 12 s on 4 vCPUs (AMD EPYC).", "Together these used 18 vCPU-hours."]}}